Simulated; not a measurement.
{"fragment": "SiOCH(CH3)2", "formula": "SiC3H7O", "face": "C54-TiSi₂(131)", "about": "Part of a network of reactions for the thermal atomic layer deposition of TiSi2 on itself. The slab was cut from the crystal at rev-vdW-DF2's lattice (a = 4.805, b = 8.267, c = 8.541 Å), and is 7.5 Å thick, with its lowest 50% of atoms held and Si and Ti outermost. In rev-vdW-DF2 its surface energy is 10% above that of the lowest face that was tried, (111), at chemical potentials midway between those of the film's equilibria with its two neighbouring solids. In rev-vdW-DF2's tests of this slab with Cl, CO and an adatom, a finer k-mesh than the energies' moved an energy of adsorption by up to 0.01 eV (0.8%), a wider cell (where the site was the same) by 0.008 eV (0.5%), and more held layers by 0.01 eV (0.7%), where the percentages are of those energies' mean size. By rev-vdW-DF2's static energies this ending would take up more Si even at the film's Si-poor limit, so a lone fragment here binds to a face that would probably be partly covered. The film is taken to be this form of the crystal, though it may grow in another, or be amorphous.", "method": "Plane-wave PAW DFT. rev-vdW-DF2 made the structures and vibrations, from starts that learned potentials proposed, and r²SCAN+rVV10, optB88-vdW and RPBE are single points on those structures. optB88-vdW is close kin to rev-vdW-DF2, so their agreement shows little, and RPBE has no dispersion, so it binds large fragments too weakly. A star marks what is adsorbed. Each fragment is alone in its cell on a clean face, where a film that grows is crowded and rough. Energies are electronic, with no zero-point energy unless they say so. The slab is Ti24Si48, with its lowest 36 atoms held, in a cell of 1.11 nm² by 25 Å, with a dipole correction. Its k-mesh is 2×2 shifted for structures and 3×3 shifted for energies, which are extrapolated from a Gaussian smearing of 0.2 eV. Each energy had a search for lower electronic states. rev-vdW-DF2's also tested for a magnet, and the other methods have spin only where it found one. Free molecules and solids were relaxed in rev-vdW-DF2 too, in cells and meshes of their own, and each method has one cutoff for them and the slab. Atoms count as bonded within 1.22 times the sum of their covalent radii plus 0.1 Å, and hollows of different stacking aren't told apart. Wavenumbers are with the slab held still, so by the reduced mass the stretch of a bond to one of its atoms is too low, by up to about half where that atom is much the lighter.", "search": "The learned potential PET-MAD relaxed 112 starts, which were made by docking it at random sites. It then tried 96 changes to the lowest. Another learned potential relaxed 144 more starts. DFT relaxed 5 of the proposed structures.", "known_errors": ["Against 9 binding energies of H, O and small molecules on Ru, Rh and Ir, derived from measurements, the mean absolute error was 0.33 eV (29% of the mean size) in rev-vdW-DF2, 0.49 (43%) in r²SCAN+rVV10, 0.33 (29%) in optB88-vdW and 0.29 (25%) in RPBE. In rev-vdW-DF2, all of them were too strong. RPBE's error is mostly that of NH₃ and two alkanes, which it binds too weakly or not at all. In rev-vdW-DF2, 7 differences between them of over 0.2 eV (0.61 on average) were 25% off, and 100% had the right sign. So rev-vdW-DF2 missed our pass mark (0.2 eV and 25%, with differences under 50% off and 85% right in sign). Trends between faces are barely tested. No measured case had a halogen, a precursor or a large ligand, or was on Mo or a compound.", "A random 75 early fragments were searched again, about three times as hard and from another seed. In rev-vdW-DF2 that found a state over 0.1 eV lower (3% of a mean formation energy) in 6 of them, by at most 0.8 eV. The larger ones among them had had about 50 to 65 starts on PET-MAD, where later ones have 112."], "first_starts_that_became_something_else_on_PET-MAD": {"CH3CH(CH3)O* + Si*": 6}, "formation_energy_eV": {"reaction": "3 CH4(g) + H2O(g) + SiH4(g) → SiOCH(CH3)2* + 5.5 H2(g)", "rev-vdW-DF2": -0.22, "r²SCAN+rVV10": 0.02, "optB88-vdW": -0.24, "RPBE": 1.31, "range": "1.55 eV, 346% of their mean size (0.26 eV without RPBE)", "signs": "differ, but only by RPBE's"}, "in_rev-vdW-DF2": {"bonded": "O to 1 Ti; Si to 3 Si and 2 Ti", "bonds_to_the_slab_Å": {"O11–Ti(s)": [2.03], "Si12–Si(s)": [2.41, 2.44, 2.71], "Si12–Ti(s)": [2.75, 2.81]}, "own_bonds_Å": {"C1–C5": 1.52, "C5–C7": 1.52, "C5–O11": 1.47, "O11–Si12": 1.84}, "bader_charge_e": -0.35, "bader_charges_e": {"C1": 0.02, "C5": 0.45, "C7": 0.02, "O11": -1.3, "Si12": 0.43}, "work_function_eV": {"clean": 4.38, "with_it": 3.94}, "d_band_centre_of_the_bonded_atoms_when_clean_eV": 0.95, "largest_move_of_a_slab_atom_Å": 0.2, "wavenumbers_cm-1": "41 61 68 133 138 231 240 242 272 297 305 405 434 533 812 897 905 917 1084 1124 1155 1318 1319 1351 1365 1425 1427 1439 1448 2918 2929 2935 3000 3006 3013 3020", "poses_and_their_eV_above_it_on_the_structures_mesh": [["O to 1 Ti; Si to 3 Si and 2 Ti", 0.0], ["O to 1 Ti; Si to 3 Si and 2 Ti", 0.03], ["Si to 3 Si and 2 Ti", 0.36]], "structure_Å": "C1 0.00 0.00 3.38; H2 0.84 -0.22 2.70; H3 0.33 -0.20 4.41; H4 -0.83 -0.68 3.14; C5 -0.42 1.45 3.24; H6 -1.28 1.66 3.90; C7 0.69 2.44 3.52; H8 1.04 2.34 4.56; H9 0.35 3.47 3.36; H10 1.55 2.24 2.85; O11 -0.91 1.70 1.88; Si12 -2.56 1.23 1.21; Ti(s) -0.16 2.12 0.05; Si(s) -1.60 0.16 -0.75; Si(s) -4.51 1.36 -0.67; Si(s) -2.83 3.28 -0.02; Ti(s) -3.74 -0.95 0.03"}, "run_times": ["a search for a fragment's poses with the learned potential PET-MAD (84 atoms): 854 s on 16 vCPUs (AMD EPYC).", "relaxations with a learned potential, and not DFT (84 atoms): 15 s on one shared H100.", "rev-vdW-DF2 relaxation of a slab, 6 runs (72 to 84 atoms): 31 to 416 s each on 16 vCPUs (AMD EPYC, Intel Xeon).", "rev-vdW-DF2 single point on a slab, with a search for lower electronic states, 3 runs (72 to 84 atoms): 14 to 345 s each on 16 vCPUs (AMD EPYC, Intel Xeon).", "r²SCAN+rVV10 single point on a slab, with a search for lower electronic states, 2 runs (72 to 84 atoms): 104 to 141 s each on 16 vCPUs (AMD EPYC).", "optB88-vdW single point on a slab, with a search for lower electronic states, 2 runs (72 to 84 atoms): 31 to 52 s each on 16 vCPUs (AMD EPYC).", "RPBE single point on a slab, with a search for lower electronic states, 2 runs (72 to 84 atoms): 40 to 89 s each on 16 vCPUs (Intel Xeon).", "rev-vdW-DF2 force constants of an adsorbate by finite differences in the DFT code, 2 runs (84 atoms): 851 to 3,907 s each on 16 vCPUs (Intel Xeon)."]}